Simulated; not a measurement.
{"formula": "Sr6Nb2O11", "space_group": "P1", "property": "surface energy and band edges", "of": {"face": "(0 0 1)", "terminations": ["SrO, with O at 1.00 Å, NbO at 1.53 Å, O at 2.04 Å, SrO at 3.05 Å, Sr at 3.60 Å and 3 O at 5.13 Å beneath it as cut", "Sr, with 2 O at 1.50 Å and O at 1.59 Å beneath it as cut"]}, "method": {"name": "r²SCAN on a slab", "program": "dft"}, "notes": ["The cut breaks 22.8 Sr–O (2.45 to 2.66 Å) bonds per nm², for the two new faces together.", "The slab's two sides differ, so its energy and stress are their means, and any pair of numbers is in the order of the terminations.", "The slab is bare and stoichiometric. A learned potential (PET-OMat) chose its cut.", "The remaining notes are on the crystal's structure and ground state.", "In a wide-gap oxide of Ti, V, Nb, Ta, Mo or W, the gap in r²SCAN is typically 0 to 15% below the measured edge of absorption, by our tests."], "caution": "Some of these results are doubtful; see the notes after them.", "structure": {"cell": {"a": 5.952, "b": 5.962, "c": 19.284, "alpha": 81.7, "beta": 82.42, "gamma": 60.09}, "sites": [["Sr", "1a", 0, 0, 0], ["Sr", "1a", 0.0257, 0.081, 0.8166], ["Sr", "1a", 0.177, 0.2625, 0.402], ["Sr", "1a", 0.2273, 0.3586, 0.2186], ["Sr", "1a", 0.3091, 0.3161, 0.0301], ["Sr", "1a", 0.3882, 0.4441, 0.689], ["Sr", "1a", 0.4734, 0.5877, 0.5004], ["Sr", "1a", 0.5252, 0.6342, 0.3178], ["Sr", "1a", 0.6641, 0.7178, 0.9011], ["Sr", "1a", 0.6924, 0.7954, 0.7183], ["Sr", "1a", 0.8271, 0.8905, 0.5292], ["Sr", "1a", 0.8774, 0.0428, 0.1888], ["Nb", "1a", 0.0281, 0.2454, 0.6093], ["Nb", "1a", 0.342, 0.3997, 0.8596], ["Nb", "1a", 0.6742, 0.6796, 0.1093], ["Nb", "1a", 0.8483, 0.9568, 0.359], ["O", "1a", 0.0065, 0.6797, 0.1093], ["O", "1a", 0.0528, 0.5182, 0.7954], ["O", "1a", 0.0836, 0.0691, 0.2964], ["O", "1a", 0.0968, 0.6719, 0.9236], ["O", "1a", 0.1479, 0.7031, 0.4167], ["O", "1a", 0.1601, 0.0632, 0.529], ["O", "1a", 0.1831, 0.4761, 0.5817], ["O", "1a", 0.2153, 0.1081, 0.6901], ["O", "1a", 0.2337, 0.1548, 0.9126], ["O", "1a", 0.4443, 0.6453, 0.802], ["O", "1a", 0.4863, 0.8041, 0.0288], ["O", "1a", 0.5194, 0.0392, 0.1369], ["O", "1a", 0.5411, 0.5553, 0.1898], ["O", "1a", 0.5443, 0.2005, 0.3047], ["O", "1a", 0.5903, 0.1199, 0.7984], ["O", "1a", 0.6244, 0.8425, 0.422], ["O", "1a", 0.6283, 0.2911, 0.9244], ["O", "1a", 0.6967, 0.5777, 0.6097], ["O", "1a", 0.7522, 0.2404, 0.4214], ["O", "1a", 0.7976, 0.0904, 0.6361], ["O", "1a", 0.9023, 0.32, 0.0817], ["O", "1a", 0.9294, 0.6883, 0.2941]], "relaxed_in": "r²SCAN", "starting_structure": "a calculated one from the Alexandria database", "slab": {"atoms": 76, "thickness_A": 38.1, "surface_cell": {"a": 5.95, "b": 5.96, "gamma": 60.1}}}, "values": {"mean_surface_energy_J_per_m2": null, "ionisation_energy_eV": null, "electron_affinity_eV": null}, "ground_state": {"method": "r²SCAN", "program": "dft", "energy_above_hull_meV_per_atom": 0, "magnetic_order": "none"}, "notes_on_the_results": {"notes": ["As cut, the slab has an electric field inside, from a polar cut or from charge that passes between its sides, and it wasn't relaxed. Another termination of this face needn't have one. Such a field tilts a slab's levels, and makes its energy depend on its thickness. So its figures are unreliable, and none is given as a value."], "on_the_method": {"known_error": "None applies, since it gives no value."}}, "run_times": {"this_property": ["The learned potential PET-OMat, first guess at the structure, which DFT may not use (38 atoms): 15 s on 4 vCPUs (Intel Xeon).", "The learned potential PET-OMat, screening and relaxations of candidate slabs, 7 runs: from 1.9 min (at most 128 atoms, 1 face) to 14 min (at most 128 atoms, 15 faces) on 16 vCPUs, summing to 42 min.", "r²SCAN single point, 29 runs: from 17 s (38 atoms, 24 k-points) to 12 min (152 atoms, 30 k-points, cell with vacuum) on 16 vCPUs (AMD EPYC), summing to 1.7 h.", "r²SCAN single point (190 atoms, 30 k-points, cell with vacuum): 9.2 min on 32 vCPUs (AMD EPYC).", "r²SCAN relaxation in a fixed cell, 2 runs (3 k-points, cell with vacuum): 75 s (114 atoms, 6 steps) and 3.6 min (190 atoms, 8 steps) on 16 vCPUs (AMD EPYC).", "r²SCAN single point with band energies, 3 runs: from 15 s (38 atoms, 16 k-points, bands at 1 k-point) to 8.8 min (190 atoms, 4 k-points, bands at 14 k-points, cell with vacuum) on 16 vCPUs, summing to 9.4 min.", "HSE06 single point with band energies (38 atoms, 16 k-points, bands at 4 k-points): 71 s on 32 vCPUs (AMD EPYC).", "HSE06 single point (114 atoms, 3 k-points, cell with vacuum): 5.6 min on 16 vCPUs (AMD EPYC).", "Together these used 49 vCPU-hours.", "These runs were for 9 cuts of its faces together."]}}